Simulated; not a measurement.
{"material": "amorphous Hf₀.₇B₀.₃O₁.₅₉N₀.₁₈ on 4H-SiC", "family": "amorphous insulators on GaN and silicon carbide", "design": {"channel": "4H-SiC", "host": "Hf", "guest": "B", "share": 0.3, "nitrogen": 0.1}, "what": "band alignment of amorphous Hf₀.₇B₀.₃O₁.₅₉N₀.₁₈ on 4H-SiC(0001)", "method": "The line-up is the mean of 10 stacks in r²SCAN, and the insulator's edges are the median of 6 vibrating cells in dielectric-dependent PBE0. All were quenched with the learned potential PET-MAD. The channel's edges are HSE06's, with spin–orbit coupling. The code is our DFT code, but for the channel's lattice and spin–orbit shift and the permittivity, which are VASP's. The interfaces are abrupt, with no interlayer. A stack has a gap if r²SCAN gives it over 0.3 eV at its one k-point. The others are averaged in, and the barriers are unsound if they are the majority. The optical permittivity is from r²SCAN in VASP.", "check_against_measurements": {"summary": "Barriers for holes were compared with 18 photoemission values from three groups, mostly of simple oxides on GaN. A change of insulator within one group's values was 0.63 eV off, against 1.03 eV for predicting no change, but among the metal oxides alone it was hardly better than predicting no change. Barriers for electrons failed the same check (1.6 eV off, no better than no change), and oxynitrides, the interface's own dipole and the other properties are unchecked.", "properties": {"barrier for holes": {"bar": "missed, with an error in a change of 0.63 eV, where 0.5 was allowed and predicting no change gives 1.03", "least_change_taken_as_resolved": "0.65 eV"}}, "failed": {"barrier for electrons": "an error in a change of 1.63 eV, against a bar of 0.50 and 1.60 for predicting no change"}}, "known_limit": "Against 12 measured cases on GaN and SiC, ten of this method's conduction edges were within about 0.8 eV, as often high as low. MgO's was about 3 eV too low, and that of an oxide of Al and Ti 1.5 eV too high. So a change in the barrier for electrons between insulators was no better than predicting none.", "caveats": ["By our own rule, a cell is partly crystallised if its cations' strongest Bragg peak is over half a perfect crystal's. Glassy ones have 0.15 to 0.4 of it, and some lie between.", "The hybrid's gaps of these glasses can miss those of real films by about 2 eV either way. Silica's is 9.9 eV against a measured 8.9 (Afanas'ev and Stesmans, 2000), and MgO's barriers on GaN are 2.3 eV for holes and 0.1 for electrons, against a measured 1.2 and 2.8 (Supardan and colleagues, 2019)."], "against_photoemission": "This very pair wasn't compared. In the check's HfO₂ on 4H-SiC, the insulator's conduction edge over the channel's valence edge is 0.23 eV above one group's measured value, and the barrier for holes is 0.57 eV above one group's measured value. Nitrogen moves the valence edge, and this design may miss by another amount.", "percent_of_stacks_with_a_gap": 100.0, "channel_gap_ev": 3.137, "values": {"electron_barrier_ev": 0.871, "hole_barrier_ev": 1.7, "insulator_gap_ev": 5.708, "density_g_cm3": 7.428, "optical_permittivity": 3.824}, "standard_errors_of_sampling": {"electron_barrier_ev": 0.123, "hole_barrier_ev": 0.144, "insulator_gap_ev": 0.055, "density_g_cm3": 0.117, "optical_permittivity": 0.086}, "partly_crystallised_but_counted_with_the_rest": {"stacks": "0 of 10", "cells_of_the_glass": "0 of 6"}, "definitions": "The barrier for holes is the channel's valence edge less the insulator's, and that for electrons is the insulator's conduction edge less the channel's. By our own rule, the glass's valence edge passes over one filled level for every 20 anions, which in oxides usually puts it 0.2 to 0.7 eV under the highest, and with nitrogen can put it further. Its conduction edge passes over up to as many empty levels that are spread over fewer than ten atoms.", "run_times": ["r²SCAN and HSE06 on the channel's crystal in our DFT code (8 atoms): 8 s on 16 vCPUs (Intel Xeon).", "melt, quench and vibrations of the glass with PET-MAD, 6 runs (110 atoms): 1,158 to 2,225 s each on 4 vCPUs (AMD EPYC, Intel Xeon).", "r²SCAN relaxation of the glass in our DFT code, 6 runs (110 atoms): 190 to 702 s each on 16 vCPUs (AMD EPYC, Intel Xeon).", "levels of the glass in our DFT code, once with HSE06 and twice with dielectric-dependent PBE0, 6 runs (110 atoms): 440 to 835 s each on 16 vCPUs (AMD EPYC, Intel Xeon).", "melt and quench of the insulator on the channel with PET-MAD, 10 runs (282 atoms): 1,174 to 3,328 s each on 16 vCPUs (AMD EPYC).", "r²SCAN relaxation of the stack in our DFT code, 10 runs (378 atoms): 289 to 834 s each on 16 vCPUs (AMD EPYC, Intel Xeon)."]}